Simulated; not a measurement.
{"formula": "Na3Fe2SbO6", "space_group": "C2/m", "property": "relaxed structure and formation energy", "method": {"name": "r²SCAN+U (U = 2.5 eV on Fe)", "program": "dft", "known_error": "On oxides and halides with a U in our tests, it missed measured formation enthalpies by 0.03 eV per atom and volumes by 1% on average. Its competing phases and elements may have used any of our builds. Put on one zero, their energies agreed within 0.13 meV per atom in nine of ten, but about one magnetic run in fifty ended in another state."}, "notes": ["A learned potential took the relaxation's first steps, and DFT finished it. No distortion of lower symmetry was looked for, except any that an order of spins or orbitals brings, so the crystal may be unstable against one.", "The values with spin–orbit coupling rest on a further run, with no atom moved and the spins started along c. All the others leave it out.", "The hull is built from a list of measured and predicted phases of these elements, in the same method. Most of those were relaxed by a learned potential and then loosely by DFT, which in a few left the potential's cell as it was.", "The energies of the metals with a U, and of O₂, F₂ and Cl₂, each have a shift that is fitted to measured formation enthalpies.", "A label such as Na1 counts that element's sites, in the structure's order.", "The formation energy is relative to bcc Na, Fe's fitted energy, rhombohedral Sb and O₂'s fitted energy.", "Our list of phases has no other structure of this formula, so none was compared.", "Its gap is called direct or indirect in the zone of the magnetic cell, which is twice as large as the crystal's primitive cell and folds its bands.", "In our tests on oxides, the gap in r²SCAN with a U missed measured ones by 0.5 eV on average, and was about as often too wide as too narrow.", "r²SCAN+U can choose the wrong magnetic order, or give one to a crystal that really has none."], "caution": "Some of these results are doubtful; see the notes after them.", "values": {"formation_energy_eV_per_atom": -1.79, "energy_above_hull_meV_per_atom": 0, "band_gap_eV": 1.75, "gap_is_direct": false, "least_direct_gap_eV": 1.81, "density_g_per_cm3": 4.84, "volume_Å3_per_atom": 11.39, "magnetic_order": "antiferromagnetic", "kind_of_order_is_decided_in_this_method": true, "net_moment_μB_per_formula_unit": 0.0, "formation_energy_with_spin_orbit_eV_per_atom": -1.786, "band_gap_with_spin_orbit_eV": 1.75, "dimensions_of_bonding": 3, "is_polar": false, "nearest_neighbours_Å": {"Sb–O": 2.01, "Fe–O": 2.15, "Na–O": 2.34}, "neighbours": {"Na1": "6 O (4 at 2.34 and 2 at 2.53 Å) [NaO₆ octahedron, angles 77 to 103°]", "Na2": "6 O (2 at 2.35, 2 at 2.41 and 2 at 2.43 Å) [NaO₆ octahedron, angles 76 to 100°]", "Fe": "6 O (2 at 2.15, 2 at 2.16 and 2 at 2.23 Å) [FeO₆ octahedron, angles 79 to 97°]", "Sb": "6 O (4 at 2.01 and 2 at 2.02 Å) [SbO₆ octahedron, angles 87 to 93°]", "O1": "1 Sb at 2.02 Å, 2 Fe at 2.15 Å and 3 Na (2 at 2.41 and 1 at 2.53 Å)", "O2": "1 Sb at 2.01 Å, 2 Fe at 2.16 and 2.23 Å and 3 Na (1 at 2.34, 1 at 2.35 and 1 at 2.43 Å)"}, "shortest_distances_of_other_pairs_Å": {"Na–Na": 3.05, "Fe–Sb": 3.13, "Fe–Fe": 3.13, "Na–Fe": 3.19, "Na–Sb": 3.21}, "lowest_mixture_of_other_formulas": [{"formula": "Na4FeSbO6", "space_group": "C2", "share_of_atoms": 0.667, "formation_energy_eV_per_atom": -1.884, "structure_is_by_analogy": true}, {"formula": "Fe3O4", "space_group": "Imma", "share_of_atoms": 0.194, "formation_energy_eV_per_atom": -1.65, "structure_is_from": "the Materials Project"}, {"formula": "NaFeO2", "space_group": "R-3m", "share_of_atoms": 0.111, "formation_energy_eV_per_atom": -1.797, "structure_is_from": "the Materials Project"}, {"formula": "Sb", "share_of_atoms": 0.028}], "energy_above_that_mixture_meV_per_atom": -13}, "measured": ["Measured at 298 K: a = 5.373 Å, b = 9.298 Å, c = 5.709 Å and β = 108.34° (Yadav et al., Dalton Transactions, 2019; COD 7700061). The relaxed volume is 1.0% larger. In the measured cell, the relaxed fractional coordinates put every atom within 0.06 Å of its measured place.", "Measured: volume 11.28 Å³/atom (298 K, diffraction)."], "structure": {"cell": {"a": 5.47, "b": 9.384, "c": 5.651, "beta": 109.55}, "sites": [["Na", "2a", 0, 0, 0], ["Na", "4g", 0, 0.3253, 0], ["Fe", "4h", 0, 0.1669, 0.5], ["Sb", "2d", 0, 0.5, 0.5], ["O", "4i", 0.2558, 0, 0.6999], ["O", "8j", 0.2205, 0.3445, 0.7096]], "relaxed_in": "r²SCAN+U (U = 2.5 eV on Fe)", "before_relaxation": {"source": "a measured one from the Crystallography Open Database", "space_group": "C2/m", "cell": {"a": 5.373, "b": 9.298, "c": 5.709, "beta": 108.34}, "sites": [["Na", "2a", 0, 0, 0], ["Na", "4g", 0, 0.3315, 0], ["Fe", "4h", 0, 0.1675, 0.5], ["Sb", "2d", 0, 0.5, 0.5], ["O", "4i", 0.2499, 0, 0.6969], ["O", "8j", 0.2256, 0.3441, 0.7103]]}}, "notes_on_the_results": {"notes": ["Through its 6 O, each Na shares edges with 6 Na, 4 Fe and 2 Sb, and corners with 4 Fe and 2 Sb. Through its 6 O, Fe shares edges with 6 Na, 3 Fe and 3 Sb, and corners with 6 Na. Through its 6 O, Sb shares edges with 6 Na and 6 Fe, and corners with 6 Na.", "The relaxed crystal is itself among the listed phases, and the Materials Project or the COD lists a sample in its space group.", "Occupations of the d shells' natural orbitals, out of 1 for each spin, with U = 2.5 eV on Fe: Fe, majority 1.00 × 4, 0.99 and minority 0.98, 0.12, 0.10, 0.03 × 2.", "The electrons with a U may settle in several states, and this is the lowest that a search found in this cell."]}, "run_times": {"relaxation_and_ground_state": ["r²SCAN+U single point, 11 runs: from 8 s (12 atoms, 84 k-points, light settings) to 36 s (12 atoms, 84 k-points, spin-polarised, light settings) on 4 vCPUs, summing to 3.5 min.", "r²SCAN+U single point, 12 runs (spin-polarised): from 8 s (24 atoms, 40 k-points, light settings) to 22 s (12 atoms, 256 k-points) on 16 vCPUs (AMD EPYC), summing to 2.5 min.", "r²SCAN+U search for the lowest filling of the orbitals, 2 runs (spin-polarised, light settings): 13 s (24 atoms, 12 k-points) and 54 s (12 atoms, 3×3×3 k-mesh) on 4 vCPUs.", "r²SCAN+U relaxation (12 atoms, 84 k-points, spin-polarised, 6 steps): 14 s on 16 vCPUs (AMD EPYC).", "r²SCAN+U single point with band energies, 3 runs (24 atoms, spin-polarised): from 10 s (24 k-points, bands at 15 k-points) to 30 s (128 k-points, bands at 94 k-points) on 16 vCPUs (AMD EPYC), summing to 60 s.", "r²SCAN+U+SOC single point with band energies (24 atoms, 24 k-points, bands at 15 k-points): 2.0 min on 16 vCPUs (AMD EPYC).", "Together these used 1.8 vCPU-hours."]}}